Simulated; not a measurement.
{"formula": "Cr2Rh", "space_group": "Fd-3m", "property": "relaxed structure and formation energy", "method": {"name": "r²SCAN", "program": "dft", "known_error": "On alloys and other crystals with few anions or none in our tests, it missed measured formation enthalpies by 0.05 eV per atom and volumes by 1.5% on average. Its competing phases and elements may have used any of our builds. Put on one zero, their energies agreed within 0.13 meV per atom in nine of ten, but about one magnetic run in fifty ended in another state."}, "notes": ["A learned potential took the relaxation's first steps, and DFT finished it. No distortion of lower symmetry was looked for, except any that an order of spins or orbitals brings, so the crystal may be unstable against one.", "The hull is built from a list of measured and predicted phases of these elements, in the same method. Most of those were relaxed by a learned potential and then loosely by DFT, which in a few left the potential's cell as it was.", "In our tests the cohesive energies of 22 transition metals missed by 0.4 eV per atom on average, and a compound carries its elements' errors in proportion.", "The states at the Fermi level are averaged over about 0.1 eV.", "The formation energy is relative to antiferromagnetic bcc Cr and fcc Rh.", "Our list of phases has no other structure of this formula, so none was compared.", "r²SCAN puts the magnetic metals Cr, Fe and Co too low in energy beside many of their compounds, so one that has been made can seem unstable, most of all where that element is among its competing phases. In our tests, the formation energies of CoSb, Co₂P, Zr₂Co, HfCo₂, FeGe, FeSi and Cr₃Si lay about 0.1 to 0.2 eV per atom above measured ones, but those of Pt's alloys with Cr or Fe (CrPt₃, FePt, FePt₃ and Fe₃Pt) lay about as far below."], "values": {"formation_energy_eV_per_atom": 0.148, "energy_above_hull_meV_per_atom": 248, "cohesive_energy_eV_per_atom": 3.99, "band_gap_eV": 0.0, "states_at_fermi_level_per_eV_per_atom": 0.64, "unenhanced_sommerfeld_coefficient_mJ_per_K2_per_mol_of_atoms": 1.5, "density_g_per_cm3": 9.44, "volume_Å3_per_atom": 12.13, "magnetic_order": "none", "dimensions_of_bonding": 3, "is_polar": false, "nearest_neighbours_Å": {"Cr–Cr": 2.34, "Cr–Rh": 2.75}, "neighbours": {"Cr": "6 Cr at 2.34 Å and 6 Rh at 2.75 Å [icosahedron]", "Rh": "12 Cr at 2.75 Å and 4 Rh at 2.87 Å"}, "lowest_mixture_of_other_formulas": [{"formula": "CrRh", "space_group": "P4/mmm", "share_of_atoms": 0.667, "formation_energy_eV_per_atom": -0.15, "structure_is_by_analogy": true}, {"formula": "Cr", "share_of_atoms": 0.333}], "energy_above_that_mixture_meV_per_atom": 248}, "structure": {"origin_choice": 2, "cell": {"a": 6.628}, "sites": [["Cr", "16c", 0, 0, 0], ["Rh", "8b", 0.375, 0.375, 0.375]], "relaxed_in": "r²SCAN", "before_relaxation": {"source": "a calculated one from the Open Quantum Materials Database", "space_group": "Fd-3m", "origin_choice": 2, "cell": {"a": 6.648}, "sites": [["Cr", "16c", 0, 0, 0], ["Rh", "8b", 0.375, 0.375, 0.375]]}}, "notes_on_the_results": {"notes": ["The relaxed crystal is itself among the listed phases, one from OQMD.", "No lower state came from starting with parallel or opposed spins."]}, "run_times": {"relaxation_and_ground_state": ["The learned potential PET-OMat, first guess at the structure, which DFT may not use (6 atoms): 8 s on 4 vCPUs (Intel Xeon).", "r²SCAN single point, 17 runs: from 3 s (6 atoms, 432 k-points, light settings) to 30 s (12 atoms, 216 k-points, spin-polarised, light settings) on 4 vCPUs, summing to 3.1 min.", "r²SCAN relaxation, 3 runs: from 7 s (6 atoms, 8×8×8 k-mesh, 5 steps) to 3.4 min (12 atoms, 256 k-points, spin-polarised, 12 steps) on 4 vCPUs, summing to 5.6 min.", "r²SCAN single point (12 atoms, 256 k-points, spin-polarised, light settings): 2.3 min on 4 vCPUs (Intel Xeon 6975P-C).", "r²SCAN single point with band energies (6 atoms, 9×9×9 k-mesh, bands at 108 k-points): 8 s on 4 vCPUs (Intel Xeon 6975P-C).", "Together these used 46 vCPU-minutes."]}}